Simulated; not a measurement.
{"formula": "MgZnGe", "space_group": "Pnma", "property": "band gap", "method": {"name": "HSE06, without phonons or spin–orbit coupling", "program": "dft", "known_error": "In our tests HSE06 closed several narrow gaps, of up to 0.3 eV, and an optical one of 0.75 eV. A zero can also be false where the real crystal has a lower symmetry."}, "structure": {"cell": {"a": 6.913, "b": 4.058, "c": 7.538}, "sites": [["Mg", "4c", 0.0351, 0.25, 0.1711], ["Zn", "4c", 0.1307, 0.25, 0.5548], ["Ge", "4c", 0.2536, 0.25, 0.8716]], "relaxed_in": "r²SCAN", "starting_structure": "a calculated one from the Alexandria database"}, "values": {"band_gap_eV": 0.0}, "ground_state": {"method": "r²SCAN", "program": "dft", "energy_above_hull_meV_per_atom": 35, "band_gap_eV": 0.0, "magnetic_order": "none"}, "run_times": {"this_property": ["HSE06 single point with band energies (12 atoms, 72 k-points, bands at 7 k-points): 31 s on 16 vCPUs (AMD EPYC)."]}}